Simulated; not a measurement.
{"formula": "K3Tl3ZnF8", "space_group": "R-3m", "property": "orbital make-up of the electronic states", "method": {"name": "r²SCAN, with Löwdin's projections of the states", "program": "our DFT code", "known_error": "In our tests on 61 crystals, our DFT code and VASP agreed within 0.05 eV on a centre and 1 point on a share nine times in ten, but another choice of orbitals often changes a share by 10 to 60% of itself, and typically moves a centre by 0.1 eV, or by 0.3 for an early metal's d and 0.7 for a metal's p."}, "notes": ["Our DFT code projects the states on free atoms' orbitals, made orthogonal by Löwdin's method, and our own script averages over energy, so counts and shares are approximate.", "A shell's centre is the mean energy of the middle 80% of its filled states, over all its element's atoms, and its marks are the means around their 10% and 90% points. Its count includes its share of the bonds, so a formally empty shell has one too.", "What a shell has below the lowest energy that is counted, as in the 2s bands of N, O and F, is left out, so its count can be short.", "In our tests against measurement (in arXiv:1505.05245 and arXiv:2007.11150), r²SCAN put the d states of Zn and Cd 1.6 to 3.2 eV too high.", "Energies are from the valence-band top, and states are counted down to −12 eV, or −17 for K 3p, Tl 6s and Zn 3d. A shell may have gaps between its marks, so its centre is a mean and needn't be a level. Weight in a distant band can pull a mark far out, and the centre too.", "The shares of the highest filled and the lowest empty state are means over any states that are degenerate with them. Those within 0.3 eV can differ, since a flatter band nearby can outweigh that state.", "The rest of the states lies in shells that aren't named, such as most elements' outer s, or in no orbital, as between the atoms. Most metals' empty p shells aren't projected on, so their neighbours' counts and shares take in part of that weight.", "These states are calculated without spin–orbit coupling, which would split Tl 6p.", "The remaining notes are on the crystal's structure and ground state.", "Without spin–orbit coupling, the gap in r²SCAN of a halide of Tl or Pb is typically about 10% too narrow.", "With spin–orbit coupling a gap in r²SCAN is usually too narrow, so it needn't be nearer the real one than the gap without."], "values": {"filled_shells": {"K 3p": {"electrons_per_atom": 6.0, "centre_eV": -11.12, "lower_mark_eV": -11.3, "upper_mark_eV": -11.0}, "Tl 6s": {"electrons_per_atom": 1.8, "centre_eV": -2.47, "lower_mark_eV": -4.6, "upper_mark_eV": -0.1}, "Tl 6p": {"electrons_per_atom": 0.5, "centre_eV": -2.79, "lower_mark_eV": -5.0, "upper_mark_eV": -1.3}, "Zn 3d": {"electrons_per_atom": 10.0, "centre_eV": -3.19, "lower_mark_eV": -4.2, "upper_mark_eV": -1.0}, "F 2p": {"electrons_per_atom": 5.7, "centre_eV": -2.24, "lower_mark_eV": -3.8, "upper_mark_eV": -0.9}}, "shares_within_0.3_eV_of_the_valence_band_top_percent": {"F 2p": 52, "Tl 6s": 43, "Zn 3d": 2, "Tl 6p": 1, "the rest": 1}, "shares_within_0.3_eV_of_the_conduction_band_bottom_percent": {"Tl 6p": 81, "F 2p": 8, "Tl 6s": 2, "the rest": 8}, "shares_of_the_highest_filled_state_percent": {"F 2p": 51, "Tl 6s": 48, "the rest": 1}, "shares_of_the_lowest_empty_state_percent": {"Tl 6p": 83, "F 2p": 7, "Tl 6s": 1, "the rest": 9}}, "structure": {"cell": {"a": 7.429, "c": 18.878}, "sites": [["K", "9d", 0.5, 0, 0.5], ["Tl", "9e", 0.5, 0, 0], ["Zn", "3b", 0, 0, 0.5], ["F", "6c", 0, 0, 0.2436], ["F", "18h", 0.1322, 0.8678, 0.5626]], "relaxed_in": "r²SCAN", "starting_structure": "a calculated one from the Alexandria database"}, "ground_state": {"method": "r²SCAN", "program": "our DFT code", "energy_above_hull_meV_per_atom": 59, "magnetic_order": "none"}, "notes_on_the_results": {"notes": ["The highest energy at which K 3p holds most of the states is −10.93 eV, and the next band begins 1.50 eV above that."]}, "run_times": {"this_property": ["Our DFT code, r²SCAN single point with density of states (15 atoms, 4×4×4 k-mesh, 9×9×9 k-mesh for the density of states): 24 s on 16 vCPUs (Intel Xeon)."]}}